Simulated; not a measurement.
{"formula": "Ba2MgRe2N6", "space_group": "R-3m", "property": "relaxed structure and formation energy", "method": {"name": "r²SCAN", "program": "our DFT code", "known_error": "On compounds other than oxides and halides in our tests, it missed measured formation enthalpies by 0.06 eV per atom and volumes by 1.6% on average. Its competing phases and elements may have used any of our builds. Put on one zero, their energies agreed within 0.13 meV per atom in nine of ten, but about one magnetic run in fifty ended in another state."}, "notes": ["The values with spin–orbit coupling rest on a further run, with no atom moved. All the others leave it out. In our tests on six compounds, our DFT code and VASP differed by 0.01 eV per atom on average in the coupling's effect on the formation energy.", "The hull is built from a list of measured and predicted phases of these elements, in the same method. Most of those were relaxed by a learned potential and then loosely by DFT, which in a few left the potential's cell as it was.", "In our tests the cohesive energies of 22 transition metals missed by 0.4 eV per atom on average, and a compound carries its elements' errors in proportion.", "The formation energy is relative to bcc Ba, hcp Mg, hcp Re and N₂ molecules.", "Our list of phases has no other structure of this formula, so none was compared.", "The gap in r²SCAN is typically 20 to 30% too narrow, by our tests."], "values": {"formation_energy_eV_per_atom": -0.74, "energy_above_hull_meV_per_atom": 33, "cohesive_energy_eV_per_atom": 5.25, "band_gap_eV": 1.75, "gap_is_direct": false, "least_direct_gap_eV": 2.06, "density_g_per_cm3": 6.49, "volume_Å3_per_atom": 17.57, "magnetic_order": "none", "formation_energy_with_spin_orbit_eV_per_atom": -0.729, "band_gap_with_spin_orbit_eV": 1.73, "least_direct_gap_with_spin_orbit_eV": 2.04, "dimensions_of_bonding": 3, "is_polar": false, "nearest_neighbours_Å": {"Re–N": 1.77, "Mg–N": 2.2, "Ba–N": 3.05}, "neighbours": {"Ba": "12 N (6 at 3.05, 3 at 3.49 and 3 at 3.56 Å) and 4 Re (1 at 3.47 and 3 at 3.49 Å) [distorted BaN₁₂ cuboctahedron]", "Mg": "6 N at 2.20 Å [MgN₆ octahedron]", "Re": "3 N at 1.77 Å and 1 Re at 2.63 Å [ReN₃, with angles of 114°]", "N": "1 Re at 1.77 Å, 1 Mg at 2.20 Å and 4 Ba (2 at 3.05, 1 at 3.49 and 1 at 3.56 Å)"}, "shortest_distances_of_other_pairs_Å": {"Ba–Mg": 3.89, "Mg–Re": 3.9}, "lowest_mixture_of_other_formulas": [{"formula": "BaReN3", "space_group": "Pbcm", "share_of_atoms": 0.508, "formation_energy_eV_per_atom": -0.698, "structure_is_from": "our own calculations"}, {"formula": "Ba3MgRe2N6", "space_group": "P-3m1", "share_of_atoms": 0.321, "formation_energy_eV_per_atom": -0.89, "structure_is_from": "Alexandria"}, {"formula": "Mg4ReN5", "space_group": "P-1", "share_of_atoms": 0.16, "formation_energy_eV_per_atom": -0.832, "structure_is_from": "our own calculations"}, {"formula": "Re", "share_of_atoms": 0.011}], "energy_above_that_mixture_meV_per_atom": 33}, "structure": {"cell": {"a": 6.04, "c": 18.353}, "sites": [["Ba", "6c", 0, 0, 0.2393], ["Mg", "3a", 0, 0, 0], ["Re", "6c", 0, 0, 0.4284], ["N", "18h", 0.1641, 0.8359, 0.5954]], "relaxed_in": "r²SCAN", "before_relaxation": {"source": "a calculated one from the Alexandria database", "space_group": "R-3m", "cell": {"a": 6.085, "c": 18.779}, "sites": [["Ba", "6c", 0, 0, 0.2434], ["Mg", "3a", 0, 0, 0], ["Re", "6c", 0, 0, 0.429], ["N", "18h", 0.1642, 0.8358, 0.5959]]}}, "notes_on_the_results": {"notes": ["DFT reaches this structure both by itself and after a learned potential has taken the relaxation's first steps. No distortion of lower symmetry was looked for, except any that an order of spins or orbitals brings, so the crystal may be unstable against one.", "Through its 12 N, Ba shares faces with 6 Ba, 4 Mg and 1 Re, edges with 3 Re, and corners with 12 Ba and 3 Re. Through its 6 N, Mg shares faces with 8 Ba, and corners with 6 Re. Through its 3 N, Re shares a face with 1 Ba, edges with 3 Ba, and corners with 3 Ba and 3 Mg.", "No moments survive from a start with parallel spins.", "The band gap is indirect, from Γ to the zone-boundary point k = (0.5, 0, 0.5). The least direct gap lies at the zone-boundary point k = (0.5, 0, 0.5). Here k is in the reciprocal axes of the conventional cell."]}, "run_times": {"relaxation_and_ground_state": ["The learned potential PET-MAD, first guess at the structure, which DFT may not use (11 atoms): 15 s on 4 vCPUs (AMD EPYC).", "Our DFT code, r²SCAN single point, 4 runs (11 atoms): from 5 s to 17 s (both of those: 4×4×4 k-mesh, spin-polarised) on 4 vCPUs, summing to 38 s.", "Our DFT code, r²SCAN relaxation, 2 runs (11 atoms, 7 steps): 8 s (4×4×4 k-mesh) and 13 s (50 k-points) on 4 vCPUs.", "Our DFT code, r²SCAN single point with band energies, 3 runs (11 atoms, 4×4×4 k-mesh): from 10 s (bands at 20 k-points) to 14 s (bands at 11 k-points) on 4 vCPUs (Intel Xeon), summing to 37 s.", "Our DFT code, r²SCAN+SOC single point with band energies (11 atoms, 50 k-points, bands at 10 k-points): 7 s on 16 vCPUs (Intel Xeon).", "Together these used 9.3 vCPU-minutes."]}}